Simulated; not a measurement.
{"material": "PdTe₂ on SiGe(110)", "family": "metallic compounds on silicon and germanium", "design": {"semiconductor": "SiGe", "face": "(110)", "contact": "PdTe2"}, "name": "PdTe₂ on SiGe(110)", "semiconductor": "SiGe", "semiconductor_face": "(110)", "contact": "PdTe2", "contact_structure": "relaxed from COD 2004955", "contact_space_group": "P-3m1", "spin": "none, so any magnetic order is left out", "terminating_element": null, "segregated_element": null, "method": "Periodic cells of alternating semiconductor and contact, each with two interfaces and its own orientation of the contact, which takes the strain. The learned potential PET-MAD chose each cell's endings and arrangement. Our DFT code then relaxed all but the semiconductor's middle in r²SCAN (PAW, 480 eV). A barrier joins r²SCAN's Fermi level to the bulk's HSE06 band edges through the electrostatic potential in that middle, with spin–orbit coupling in the valence edge. It and the interface energy are means of the cell's two interfaces. The interface energy is against the bulk semiconductor and the strained contact, whose strain energy is the learned potential's, at the chemical potentials given, and against the pure element for any added atoms. A relaxation has settled once its forces are under 0.12 eV/Å and the next step promises under 0.03 eV, or once they are under 0.35 eV/Å and two steps have gained under 0.03 eV.", "check_against_measurements": {"summary": "This method failed its comparison with measurements on such contacts. Against published barriers of 12 compound contacts on Si and Ge, half of them sputtered nitrides and most with one reading, it was 0.30 eV off (root mean square). The difference between two contacts was 0.36 eV off, which is worse than the 0.26 eV of predicting none, and had the right sign in only 7 of 18 pairs that differ by 0.2 eV or more. Three of the nitrides, including the worst miss, had an amorphous layer at the interface, which the calculation lacks, but it fails without them too. SiGe and interface energies are unchecked. So these values are this method's, and aren't known to be a real contact's.", "properties": {}}, "notes": ["every interface is clean and at 0 K; the search lets the outer 3 to 4 Å of each crystal mix, which for a reactive metal can take up most or all of the contact, as that may be only 11 Å thick", "the search is short and can miss the lowest arrangement, and the barriers have no image lowering or band bending", "the k-mesh is shifted to leave out the zone's centre, so states at a band's very edge aren't sampled; a negative barrier means that the Fermi level lies in the band, and its size is rough", "VASP supplied the band edges' small steps from the k-mesh to the true extrema, and the spin–orbit shift", "SiGe is an ordered crystal, which stands for the alloy with equal parts"], "caution": "Some of these results are doubtful; see the notes after them.", "electron_barrier_eV": 0.62, "hole_barrier_eV": 0.41, "hse06_band_gap_eV": 1.03, "interface_energy_J_per_m2": 0.62, "values_are": "means over the cells", "cells_without_a_result": 0, "barrier_standard_error_eV": 0.15, "barrier_standard_error_is": "from these cells' scatter", "chemical_potentials_against_the_elements_eV": {"Si": 0.01, "Ge": 0.01, "Pd": -0.51, "Te": -0.25}, "cells": [{"contact_face": "(10-10)", "contact_strains_percent": [5.9, -3.7], "area_angstrom2": 43.5, "formula": "Ge25Pd8Si25Te16", "electron_barrier_eV": 0.37, "hole_barrier_eV": 0.67, "interface_energy_J_per_m2": 0.46, "k_mesh": [4, 4, 1], "largest_force_eV_per_angstrom": 0.066, "relaxation_settled": true, "thickest_mixed_layer_angstrom": 0.0, "contact_atoms": 24, "contact_atoms_over_3.6_angstrom_from_the_semiconductors": 16, "structure_from_the_learned_potential": {"lattice_angstrom": [[3.921, 5.545, 0.0], [-3.921, 5.545, 0.0], [-0.062, -3.369, 39.272]], "species": ["Te", "Te", "Pd", "Pd", "Te", "Te", "Ge", "Ge", "Si", "Si", "Si", "Ge", "Ge", "Ge", "Ge", "Si", "Si", "Si", "Si", "Ge", "Ge", "Si", "Si", "Ge", "Ge", "Si", "Si", "Ge", "Ge", "Si", "Si", "Ge", "Ge", "Si", "Si", "Ge", "Ge", "Si", "Si", "Ge", "Ge", "Si", "Si", "Ge", "Ge", "Ge", "Ge", "Si", "Si", "Si", "Si", "Ge", "Ge", "Ge", "Te", "Si", "Si", "Te", "Pd", "Pd", "Te", "Te", "Te", "Te", "Pd", "Pd", "Te", "Te", "Te", "Te", "Pd", "Pd", "Te", "Te"], "cartesian_positions_angstrom": [[-1.924, 3.582, -15.644], [1.976, 4.075, -15.442], [0.028, 5.371, -14.284], [-0.007, 10.926, -14.278], [-1.945, 6.983, -13.653], [1.97, 8.146, -12.042], [0.112, 4.343, -12.024], [-0.092, 9.888, -12.024], [1.971, 2.862, -11.59], [-3.881, 5.512, -9.884], [-0.025, 5.512, -9.884], [1.969, 6.855, -9.735], [-1.952, 6.924, -9.733], [0.004, 4.158, -7.877], [0.008, 9.703, -7.877], [1.965, 8.322, -7.841], [1.965, 2.778, -7.806], [-3.917, 5.539, -5.897], [0.001, 5.539, -5.897], [-1.957, 6.925, -5.866], [1.964, 6.927, -5.882], [-1.96, 8.317, -3.921], [-1.96, 2.772, -3.921], [0.0, 9.703, -3.921], [0.0, 4.158, -3.921], [0.0, 0.0, -1.96], [0.0, 5.545, -1.96], [-1.96, 6.931, -1.96], [1.96, 6.931, -1.96], [-1.96, 8.317, 0.0], [-1.96, 2.772, 0.0], [0.0, 9.703, 0.0], [0.0, 4.158, 0.0], [-3.921, 5.545, 1.96], [0.0, 5.545, 1.96], [-1.96, 6.931, 1.96], [1.96, 6.931, 1.96], [1.96, 2.772, 3.921], [-1.96, 2.772, 3.921], [0.0, 9.703, 3.921], [0.0, 4.158, 3.921], [-3.924, 5.554, 5.856], [-0.004, 5.551, 5.883], [-1.964, 6.939, 5.901], [1.959, 6.938, 5.901], [-0.005, 9.704, 7.792], [-0.004, 4.156, 7.844], [1.952, 8.317, 7.885], [-1.964, 8.316, 7.887], [-0.008, 11.106, 9.718], [-0.008, 5.608, 9.759], [1.981, 6.965, 9.894], [-1.995, 6.965, 9.896], [-0.008, 9.602, 11.539], [-0.006, 4.316, 11.981], [1.877, 8.182, 12.012], [-1.893, 8.179, 12.017], [-0.011, 11.163, 13.602], [1.943, 7.235, 14.178], [-1.957, 7.222, 14.182], [-0.01, 8.509, 15.364], [-0.042, 3.467, 15.616], [-1.91, 5.923, 16.584], [1.887, 5.934, 16.597], [-0.02, 7.321, 17.864], [-0.028, 1.894, 17.794], [-2.031, 3.212, 19.145], [1.975, 3.277, 18.985], [0.009, 0.463, 20.078], [-0.07, 5.95, 20.223], [-1.999, 7.45, 21.342], [1.926, 7.326, 21.431], [-0.113, 8.842, 22.631], [0.023, 3.293, 22.613]]}, "structure_relaxed_in_r2scan": {"lattice_angstrom": [[3.921, 5.545, 0.0], [-3.921, 5.545, 0.0], [-0.055, -3.303, 39.251]], "species": ["Te", "Te", "Pd", "Pd", "Te", "Te", "Ge", "Ge", "Si", "Si", "Si", "Ge", "Ge", "Ge", "Ge", "Si", "Si", "Si", "Si", "Ge", "Ge", "Si", "Si", "Ge", "Ge", "Si", "Si", "Ge", "Ge", "Si", "Si", "Ge", "Ge", "Si", "Si", "Ge", "Ge", "Si", "Si", "Ge", "Ge", "Si", "Si", "Ge", "Ge", "Ge", "Ge", "Si", "Si", "Si", "Si", "Ge", "Ge", "Ge", "Te", "Si", "Si", "Te", "Pd", "Pd", "Te", "Te", "Te", "Te", "Pd", "Pd", "Te", "Te", "Te", "Te", "Pd", "Pd", "Te", "Te"], "cartesian_positions_angstrom": [[-1.895, 3.614, -15.641], [1.947, 4.061, -15.388], [0.002, 5.372, -14.255], [-0.003, 10.919, -14.288], [-1.955, 6.996, -13.649], [1.969, 8.136, -12.046], [0.105, 4.364, -11.989], [-0.088, 9.906, -12.011], [1.969, 2.885, -11.575], [-3.883, 5.514, -9.865], [-0.022, 5.514, -9.852], [1.968, 6.855, -9.715], [-1.952, 6.931, -9.724], [0.008, 4.158, -7.862], [0.003, 9.705, -7.869], [1.965, 8.326, -7.827], [1.967, 2.771, -7.796], [-3.914, 5.536, -5.894], [0.0, 5.536, -5.891], [-1.957, 6.929, -5.86], [1.964, 6.928, -5.88], [-1.96, 8.317, -3.921], [-1.96, 2.772, -3.921], [0.0, 9.703, -3.921], [0.0, 4.158, -3.921], [0.0, 0.0, -1.96], [0.0, 5.545, -1.96], [-1.96, 6.931, -1.96], [1.96, 6.931, -1.96], [-1.96, 8.317, 0.0], [-1.96, 2.772, 0.0], [0.0, 9.703, 0.0], [0.0, 4.158, 0.0], [-3.921, 5.545, 1.96], [0.0, 5.545, 1.96], [-1.96, 6.931, 1.96], [1.96, 6.931, 1.96], [1.96, 2.772, 3.921], [-1.96, 2.772, 3.921], [0.0, 9.703, 3.921], [0.0, 4.158, 3.921], [-3.923, 5.547, 5.855], [-0.003, 5.543, 5.884], [-1.964, 6.94, 5.897], [1.959, 6.939, 5.894], [-0.005, 9.703, 7.785], [-0.004, 4.148, 7.838], [1.951, 8.313, 7.87], [-1.96, 8.311, 7.877], [-0.006, 11.095, 9.705], [-0.007, 5.595, 9.744], [1.978, 6.957, 9.866], [-1.989, 6.959, 9.879], [-0.009, 9.572, 11.519], [-0.008, 4.31, 11.991], [1.883, 8.147, 11.99], [-1.898, 8.15, 12.013], [-0.007, 11.128, 13.599], [1.957, 7.208, 14.154], [-1.96, 7.207, 14.188], [0.012, 8.5, 15.312], [-0.072, 3.426, 15.616], [-1.903, 5.944, 16.628], [1.918, 5.977, 16.646], [-0.017, 7.368, 17.865], [-0.009, 1.898, 17.809], [-2.028, 3.283, 19.129], [1.986, 3.326, 18.964], [0.009, 0.429, 20.075], [-0.074, 5.939, 20.226], [-1.995, 7.442, 21.322], [1.911, 7.366, 21.4], [-0.115, 8.864, 22.569], [-0.008, 3.28, 22.552]]}}, {"contact_face": "(10-10)", "contact_strains_percent": [5.9, -3.7], "area_angstrom2": 65.2, "formula": "Ge37Pd14Si37Te24", "electron_barrier_eV": 0.63, "hole_barrier_eV": 0.41, "interface_energy_J_per_m2": 0.65, "k_mesh": [4, 4, 1], "largest_force_eV_per_angstrom": 0.069, "relaxation_settled": true, "thickest_mixed_layer_angstrom": 0.1, "contact_atoms": 38, "contact_atoms_over_3.6_angstrom_from_the_semiconductors": 23, "structure_from_the_learned_potential": {"lattice_angstrom": [[3.921, 5.545, 0.0], [-7.841, 5.545, 0.0], [-0.842, -1.778, 39.212]], "species": ["Te", "Te", "Te", "Pd", "Pd", "Pd", "Te", "Te", "Pd", "Si", "Ge", "Te", "Si", "Si", "Ge", "Ge", "Si", "Si", "Ge", "Ge", "Si", "Si", "Si", "Ge", "Si", "Ge", "Ge", "Si", "Si", "Si", "Ge", "Ge", "Ge", "Si", "Si", "Si", "Ge", "Ge", "Ge", "Si", "Si", "Si", "Ge", "Ge", "Ge", "Si", "Si", "Si", "Ge", "Ge", "Ge", "Si", "Si", "Si", "Ge", "Ge", "Ge", "Si", "Si", "Si", "Ge", "Ge", "Ge", "Si", "Si", "Si", "Ge", "Ge", "Ge", "Ge", "Si", "Ge", "Ge", "Si", "Si", "Ge", "Si", "Si", "Ge", "Si", "Ge", "Ge", "Ge", "Te", "Si", "Te", "Te", "Pd", "Pd", "Pd", "Pd", "Te", "Te", "Te", "Te", "Te", "Te", "Pd", "Pd", "Pd", "Te", "Te", "Te", "Te", "Te", "Te", "Pd", "Pd", "Pd", "Te", "Te", "Te"], "cartesian_positions_angstrom": [[-1.381, 6.517, -16.089], [-2.517, 10.158, -15.948], [0.296, 2.678, -15.759], [-0.498, 8.788, -14.928], [0.755, 4.921, -14.563], [-5.566, 7.192, -14.351], [1.479, 7.333, -13.83], [-3.663, 5.55, -13.589], [-1.156, 6.513, -13.342], [-6.029, 8.174, -12.223], [-0.028, 4.317, -12.094], [-3.882, 9.737, -12.044], [-1.772, 8.135, -11.816], [-1.93, 2.905, -11.608], [-3.942, 4.161, -11.425], [-5.898, 7.032, -9.985], [0.007, 5.509, -9.942], [-3.871, 11.092, -9.813], [1.975, 6.888, -9.801], [-1.927, 6.941, -9.754], [-3.95, 5.672, -9.653], [-5.9, 8.313, -7.928], [-1.948, 2.77, -7.849], [0.008, 4.176, -7.911], [-1.938, 8.32, -7.809], [-3.912, 9.678, -7.863], [-3.915, 4.176, -7.782], [-3.921, 5.562, -5.848], [-7.841, 5.542, -5.9], [0.006, 5.532, -5.909], [-1.949, 6.924, -5.865], [-5.884, 6.947, -5.917], [1.963, 6.931, -5.883], [-1.96, 8.317, -3.921], [-5.881, 8.317, -3.921], [-1.96, 2.772, -3.921], [-3.921, 4.158, -3.921], [-3.921, 9.703, -3.921], [0.0, 4.158, -3.921], [-3.921, 5.545, -1.96], [0.0, 0.0, -1.96], [0.0, 5.545, -1.96], [-1.96, 6.931, -1.96], [-5.881, 6.931, -1.96], [1.96, 6.931, -1.96], [-1.96, 8.317, 0.0], [-5.881, 8.317, 0.0], [-1.96, 2.772, 0.0], [-3.921, 4.158, 0.0], [-3.921, 9.703, 0.0], [0.0, 4.158, 0.0], [-3.921, 5.545, 1.96], [-7.841, 5.545, 1.96], [0.0, 5.545, 1.96], [-1.96, 6.931, 1.96], [-5.881, 6.931, 1.96], [1.96, 6.931, 1.96], [-1.96, 8.317, 3.921], [1.96, 2.772, 3.921], [-1.96, 2.772, 3.921], [-3.921, 4.158, 3.921], [-3.921, 9.703, 3.921], [0.0, 4.158, 3.921], [-3.924, 5.548, 5.886], [-7.841, 5.539, 5.903], [-0.008, 5.54, 5.877], [-1.962, 6.932, 5.889], [-5.88, 6.936, 5.9], [1.953, 6.924, 5.871], [-0.018, 4.135, 7.826], [-2.004, 2.802, 7.8], [-3.904, 9.669, 7.867], [-3.951, 4.211, 7.877], [-1.948, 8.295, 7.873], [-5.882, 8.31, 7.885], [1.956, 6.84, 9.651], [-0.039, 5.536, 9.767], [-3.873, 11.112, 9.796], [-5.83, 6.943, 9.872], [-3.921, 5.477, 9.959], [-1.878, 7.054, 9.964], [-4.634, 3.551, 11.468], [0.06, 4.324, 11.834], [-2.055, 2.598, 11.912], [1.59, 2.469, 12.006], [-3.954, 10.204, 12.248], [-2.672, 6.508, 12.803], [-1.81, 8.885, 13.736], [-4.713, 7.965, 13.798], [0.453, 1.315, 13.762], [-0.809, 5.096, 13.976], [1.031, 3.609, 15.091], [-5.148, 5.555, 15.103], [0.136, 7.528, 15.187], [-2.187, 4.597, 16.25], [-3.192, 8.447, 16.158], [-0.9, 0.862, 16.123], [-6.562, 5.203, 17.414], [-0.177, 3.136, 17.463], [-1.294, 6.998, 17.405], [-4.53, 3.844, 18.724], [-5.93, 7.453, 18.701], [0.578, 5.479, 18.586], [-2.669, 6.537, 19.691], [-3.93, 10.235, 19.756], [-1.509, 2.729, 19.809], [0.606, 1.408, 21.036], [-0.729, 5.09, 20.928], [-1.966, 8.897, 21.0], [-5.118, 5.712, 22.387], [1.164, 3.666, 22.296], [0.07, 7.477, 21.986]]}, "structure_relaxed_in_r2scan": {"lattice_angstrom": [[3.921, 5.545, 0.0], [-7.841, 5.545, 0.0], [-0.83, -1.772, 39.17]], "species": ["Te", "Te", "Te", "Pd", "Pd", "Pd", "Te", "Te", "Pd", "Si", "Ge", "Te", "Si", "Si", "Ge", "Ge", "Si", "Si", "Ge", "Ge", "Si", "Si", "Si", "Ge", "Si", "Ge", "Ge", "Si", "Si", "Si", "Ge", "Ge", "Ge", "Si", "Si", "Si", "Ge", "Ge", "Ge", "Si", "Si", "Si", "Ge", "Ge", "Ge", "Si", "Si", "Si", "Ge", "Ge", "Ge", "Si", "Si", "Si", "Ge", "Ge", "Ge", "Si", "Si", "Si", "Ge", "Ge", "Ge", "Si", "Si", "Si", "Ge", "Ge", "Ge", "Ge", "Si", "Ge", "Ge", "Si", "Si", "Ge", "Si", "Si", "Ge", "Si", "Ge", "Ge", "Ge", "Te", "Si", "Te", "Te", "Pd", "Pd", "Pd", "Pd", "Te", "Te", "Te", "Te", "Te", "Te", "Pd", "Pd", "Pd", "Te", "Te", "Te", "Te", "Te", "Te", "Pd", "Pd", "Pd", "Te", "Te", "Te"], "cartesian_positions_angstrom": [[-1.457, 6.568, -16.125], [-2.53, 10.199, -15.874], [0.274, 2.651, -15.69], [-0.511, 8.79, -14.94], [0.808, 4.866, -14.474], [-5.577, 7.183, -14.291], [1.432, 7.311, -13.818], [-3.654, 5.552, -13.599], [-1.174, 6.5, -13.333], [-6.015, 8.155, -12.161], [0.002, 4.283, -12.071], [-3.882, 9.756, -12.068], [-1.789, 8.131, -11.831], [-1.918, 2.892, -11.611], [-3.938, 4.148, -11.43], [-5.887, 7.013, -9.949], [0.012, 5.497, -9.929], [-3.871, 11.087, -9.795], [1.974, 6.882, -9.795], [-1.921, 6.943, -9.76], [-3.932, 5.657, -9.649], [-5.897, 8.322, -7.911], [-1.943, 2.768, -7.848], [0.007, 4.178, -7.902], [-1.928, 8.318, -7.814], [-3.905, 9.675, -7.856], [-3.905, 4.176, -7.779], [-3.912, 5.559, -5.847], [-7.837, 5.54, -5.897], [0.005, 5.536, -5.902], [-1.946, 6.932, -5.866], [-5.879, 6.945, -5.916], [1.966, 6.933, -5.884], [-1.96, 8.317, -3.921], [-5.881, 8.317, -3.921], [-1.96, 2.772, -3.921], [-3.921, 4.158, -3.921], [-3.921, 9.703, -3.921], [0.0, 4.158, -3.921], [-3.921, 5.545, -1.96], [0.0, 0.0, -1.96], [0.0, 5.545, -1.96], [-1.96, 6.931, -1.96], [-5.881, 6.931, -1.96], [1.96, 6.931, -1.96], [-1.96, 8.317, 0.0], [-5.881, 8.317, 0.0], [-1.96, 2.772, 0.0], [-3.921, 4.158, 0.0], [-3.921, 9.703, 0.0], [0.0, 4.158, 0.0], [-3.921, 5.545, 1.96], [-7.841, 5.545, 1.96], [0.0, 5.545, 1.96], [-1.96, 6.931, 1.96], [-5.881, 6.931, 1.96], [1.96, 6.931, 1.96], [-1.96, 8.317, 3.921], [1.96, 2.772, 3.921], [-1.96, 2.772, 3.921], [-3.921, 4.158, 3.921], [-3.921, 9.703, 3.921], [0.0, 4.158, 3.921], [-3.925, 5.538, 5.88], [-7.842, 5.537, 5.904], [-0.006, 5.54, 5.872], [-1.965, 6.926, 5.882], [-5.878, 6.931, 5.894], [1.956, 6.923, 5.871], [-0.01, 4.133, 7.812], [-1.991, 2.796, 7.797], [-3.903, 9.654, 7.861], [-3.945, 4.193, 7.862], [-1.946, 8.282, 7.854], [-5.889, 8.306, 7.868], [1.966, 6.831, 9.649], [-0.034, 5.524, 9.748], [-3.867, 11.084, 9.797], [-5.831, 6.934, 9.848], [-3.905, 5.495, 9.902], [-1.891, 7.014, 9.918], [-4.605, 3.555, 11.43], [0.071, 4.354, 11.833], [-2.054, 2.584, 11.933], [1.584, 2.494, 11.965], [-3.921, 10.242, 12.29], [-2.618, 6.557, 12.776], [-1.793, 8.9, 13.739], [-4.746, 7.975, 13.783], [0.504, 1.364, 13.776], [-0.801, 5.104, 13.988], [1.055, 3.682, 15.121], [-5.163, 5.555, 15.132], [0.145, 7.533, 15.141], [-2.153, 4.646, 16.258], [-3.171, 8.463, 16.138], [-0.875, 0.917, 16.092], [-6.579, 5.19, 17.419], [-0.176, 3.15, 17.464], [-1.272, 7.033, 17.386], [-4.527, 3.825, 18.719], [-5.995, 7.421, 18.735], [0.576, 5.494, 18.584], [-2.634, 6.598, 19.685], [-3.959, 10.235, 19.766], [-1.605, 2.746, 19.79], [0.537, 1.399, 21.043], [-0.756, 5.094, 20.888], [-1.962, 8.917, 21.001], [-5.125, 5.68, 22.341], [1.123, 3.648, 22.277], [0.073, 7.48, 21.945]]}}, {"contact_face": "(10-10)", "contact_strains_percent": [5.5, -3.4], "area_angstrom2": 87.0, "formula": "Ge52Pd20Si53Te33", "electron_barrier_eV": 0.88, "hole_barrier_eV": 0.15, "interface_energy_J_per_m2": 0.75, "rough_electron_barriers_at_the_semiconductors_upper_and_lower_faces_from_the_field_in_its_middle_eV": [0.8, 0.95], "k_mesh": [4, 2, 1], "largest_force_eV_per_angstrom": 0.091, "relaxation_settled": true, "thickest_mixed_layer_angstrom": 1.2, "contact_atoms": 53, "contact_atoms_over_3.6_angstrom_from_the_semiconductors": 36, "structure_from_the_learned_potential": {"lattice_angstrom": [[3.921, 5.545, 0.0], [-11.762, 5.545, 0.0], [1.193, -0.749, 41.404]], "species": ["Te", "Te", "Te", "Te", "Te", "Te", "Te", "Pd", "Pd", "Si", "Te", "Te", "Si", "Pd", "Si", "Si", "Ge", "Si", "Ge", "Ge", "Ge", "Ge", "Ge", "Ge", "Si", "Si", "Ge", "Si", "Si", "Si", "Si", "Si", "Si", "Ge", "Ge", "Ge", "Ge", "Si", "Si", "Si", "Si", "Ge", "Ge", "Ge", "Ge", "Si", "Si", "Si", "Si", "Ge", "Ge", "Ge", "Ge", "Si", "Si", "Si", "Si", "Ge", "Ge", "Ge", "Ge", "Si", "Si", "Si", "Si", "Ge", "Ge", "Ge", "Ge", "Si", "Si", "Si", "Si", "Ge", "Ge", "Ge", "Ge", "Si", "Si", "Si", "Si", "Ge", "Ge", "Ge", "Ge", "Si", "Si", "Si", "Si", "Ge", "Ge", "Ge", "Ge", "Ge", "Si", "Ge", "Si", "Ge", "Ge", "Si", "Si", "Si", "Ge", "Ge", "Si", "Si", "Si", "Ge", "Ge", "Ge", "Ge", "Si", "Si", "Si", "Ge", "Si", "Ge", "Pd", "Pd", "Pd", "Pd", "Pd", "Te", "Te", "Te", "Te", "Te", "Te", "Te", "Te", "Pd", "Pd", "Pd", "Pd", "Te", "Te", "Te", "Te", "Te", "Te", "Te", "Te", "Pd", "Pd", "Pd", "Pd", "Te", "Te", "Te", "Te", "Te", "Te", "Te", "Te", "Pd", "Pd", "Pd", "Pd"], "cartesian_positions_angstrom": [[-4.101, 7.979, -16.579], [-9.168, 6.487, -16.525], [-3.172, 3.763, -16.539], [1.646, 5.4, -16.277], [-6.254, 4.754, -15.059], [-7.163, 9.036, -14.879], [-0.072, 2.856, -14.917], [-9.612, 7.161, -13.937], [-1.899, 1.224, -13.86], [-11.498, 5.699, -13.561], [-4.256, 6.098, -13.458], [-0.63, 6.304, -13.383], [-7.609, 6.108, -13.148], [-5.993, 7.922, -12.333], [-1.934, 2.698, -11.962], [1.977, 2.851, -11.896], [-7.927, 3.994, -11.883], [-1.839, 8.216, -11.794], [-7.716, 9.664, -11.686], [-0.067, 4.22, -11.676], [-3.876, 4.144, -11.661], [-5.925, 6.955, -10.008], [-9.763, 6.964, -9.892], [-1.941, 1.411, -9.872], [-7.838, 5.46, -9.896], [-7.798, 11.116, -9.785], [-1.942, 6.947, -9.751], [-3.931, 5.589, -9.763], [0.01, 5.565, -9.715], [-5.893, 8.294, -7.952], [-1.954, 2.775, -7.875], [-9.765, 8.304, -7.882], [-1.973, 8.35, -7.823], [-7.868, 4.168, -7.866], [-7.821, 9.719, -7.838], [-3.917, 4.174, -7.822], [0.029, 4.135, -7.805], [-7.843, 5.54, -5.891], [-3.924, 5.558, -5.87], [0.01, 0.005, -5.876], [0.006, 5.547, -5.87], [-5.886, 6.947, -5.929], [-1.957, 6.936, -5.879], [-9.789, 6.937, -5.895], [-1.954, 1.392, -5.896], [-5.881, 8.317, -3.921], [-5.881, 2.772, -3.921], [1.96, 2.772, -3.921], [-1.96, 2.772, -3.921], [-7.841, 4.158, -3.921], [-3.921, 4.158, -3.921], [-7.841, 9.703, -3.921], [0.0, 4.158, -3.921], [-7.841, 5.545, -1.96], [-3.921, 5.545, -1.96], [0.0, 0.0, -1.96], [0.0, 5.545, -1.96], [-5.881, 6.931, -1.96], [-1.96, 6.931, -1.96], [-9.802, 6.931, -1.96], [-1.96, 1.386, -1.96], [-5.881, 8.317, 0.0], [-5.881, 2.772, 0.0], [1.96, 2.772, 0.0], [-1.96, 2.772, 0.0], [-7.841, 4.158, 0.0], [-3.921, 4.158, 0.0], [-7.841, 9.703, 0.0], [0.0, 4.158, 0.0], [-7.841, 5.545, 1.96], [-3.921, 5.545, 1.96], [0.0, 0.0, 1.96], [0.0, 5.545, 1.96], [-5.881, 6.931, 1.96], [-1.96, 6.931, 1.96], [-9.802, 6.931, 1.96], [-1.96, 1.386, 1.96], [-5.881, 8.317, 3.921], [-5.881, 2.772, 3.921], [1.96, 2.772, 3.921], [-1.96, 2.772, 3.921], [-7.841, 4.158, 3.921], [-3.921, 4.158, 3.921], [-7.841, 9.703, 3.921], [0.0, 4.158, 3.921], [-7.825, 5.562, 5.848], [-3.92, 5.505, 5.932], [-0.016, 0.022, 5.883], [-0.019, 5.535, 5.89], [-5.86, 6.928, 5.864], [-1.969, 6.921, 5.905], [-9.801, 6.938, 5.887], [-1.984, 1.392, 5.896], [-7.798, 4.155, 7.772], [-5.875, 8.391, 7.758], [-0.044, 4.142, 7.854], [1.947, 2.817, 7.832], [-7.849, 9.736, 7.85], [-3.945, 4.112, 7.94], [-1.984, 2.714, 7.913], [-1.967, 8.246, 7.924], [-7.788, 5.636, 9.63], [-5.86, 7.054, 9.69], [-9.768, 6.946, 9.746], [-4.006, 5.566, 9.88], [-0.023, 5.445, 9.874], [-7.774, 11.043, 9.871], [-1.962, 1.274, 9.861], [-1.983, 6.876, 9.945], [-7.748, 4.33, 11.62], [-0.046, 3.968, 11.786], [-5.796, 8.122, 11.871], [-2.014, 2.634, 11.854], [-10.111, 7.63, 12.018], [-7.436, 9.998, 12.079], [-2.141, 8.05, 12.093], [-4.688, 4.982, 12.169], [-6.674, 6.149, 13.186], [2.007, 4.121, 13.173], [-3.903, 2.949, 13.228], [-9.536, 5.73, 13.297], [-4.033, 7.126, 13.386], [-1.781, 1.169, 13.921], [-2.513, 5.131, 14.477], [-7.677, 3.99, 14.656], [-8.334, 7.904, 14.579], [0.318, 3.878, 15.647], [-5.557, 6.678, 15.823], [-10.647, 5.247, 15.89], [-4.766, 2.488, 15.812], [-3.835, 4.85, 16.859], [-4.919, 9.092, 17.027], [-9.762, 7.619, 16.899], [0.985, 6.257, 16.803], [-2.039, 3.04, 17.838], [-3.102, 7.29, 18.015], [-7.996, 5.92, 18.114], [2.766, 4.515, 17.858], [-0.292, 5.894, 19.291], [-5.131, 4.511, 19.248], [-6.19, 8.659, 19.376], [0.674, 1.761, 19.337], [-4.394, 6.888, 20.42], [-9.339, 5.516, 20.485], [1.473, 4.145, 20.376], [-3.371, 2.723, 20.313], [-2.61, 5.099, 21.44], [-7.604, 3.74, 21.562], [-8.57, 7.944, 21.574], [-1.615, 0.957, 21.374], [-4.708, 2.308, 22.837], [-5.666, 6.467, 22.824], [-10.642, 5.089, 22.932], [0.159, 3.797, 22.972], [-4.904, 8.865, 23.993], [-9.764, 7.547, 23.953], [1.071, 6.207, 23.872], [-3.856, 4.736, 23.895]]}, "structure_relaxed_in_r2scan": {"lattice_angstrom": [[3.921, 5.545, 0.0], [-11.762, 5.545, 0.0], [1.294, -0.492, 41.42]], "species": ["Te", "Te", "Te", "Te", "Te", "Te", "Te", "Pd", "Pd", "Si", "Te", "Te", "Si", "Pd", "Si", "Si", "Ge", "Si", "Ge", "Ge", "Ge", "Ge", "Ge", "Ge", "Si", "Si", "Ge", "Si", "Si", "Si", "Si", "Si", "Si", "Ge", "Ge", "Ge", "Ge", "Si", "Si", "Si", "Si", "Ge", "Ge", "Ge", "Ge", "Si", "Si", "Si", "Si", "Ge", "Ge", "Ge", "Ge", "Si", "Si", "Si", "Si", "Ge", "Ge", "Ge", "Ge", "Si", "Si", "Si", "Si", "Ge", "Ge", "Ge", "Ge", "Si", "Si", "Si", "Si", "Ge", "Ge", "Ge", "Ge", "Si", "Si", "Si", "Si", "Ge", "Ge", "Ge", "Ge", "Si", "Si", "Si", "Si", "Ge", "Ge", "Ge", "Ge", "Ge", "Si", "Ge", "Si", "Ge", "Ge", "Si", "Si", "Si", "Ge", "Ge", "Si", "Si", "Si", "Ge", "Ge", "Ge", "Ge", "Si", "Si", "Si", "Ge", "Si", "Ge", "Pd", "Pd", "Pd", "Pd", "Pd", "Te", "Te", "Te", "Te", "Te", "Te", "Te", "Te", "Pd", "Pd", "Pd", "Pd", "Te", "Te", "Te", "Te", "Te", "Te", "Te", "Te", "Pd", "Pd", "Pd", "Pd", "Te", "Te", "Te", "Te", "Te", "Te", "Te", "Te", "Pd", "Pd", "Pd", "Pd"], "cartesian_positions_angstrom": [[-4.136, 7.788, -16.627], [-9.3, 6.305, -16.613], [-3.261, 3.618, -16.526], [1.553, 5.377, -16.056], [-6.246, 4.817, -14.996], [-7.226, 8.986, -14.844], [-0.009, 2.944, -14.992], [-9.614, 7.163, -13.982], [-1.878, 1.262, -13.81], [-11.512, 5.699, -13.53], [-4.253, 6.086, -13.429], [-0.655, 6.392, -13.369], [-7.645, 6.132, -13.102], [-6.02, 7.911, -12.326], [-1.902, 2.718, -11.914], [1.981, 2.839, -11.908], [-7.95, 3.998, -11.894], [-1.846, 8.243, -11.731], [-7.733, 9.651, -11.666], [-0.044, 4.241, -11.679], [-3.86, 4.138, -11.615], [-5.931, 6.958, -9.982], [-9.773, 6.957, -9.892], [-1.929, 1.421, -9.84], [-7.823, 5.457, -9.89], [-7.804, 11.104, -9.759], [-1.926, 6.948, -9.719], [-3.918, 5.609, -9.74], [0.032, 5.576, -9.709], [-5.885, 8.298, -7.935], [-1.945, 2.788, -7.855], [-9.765, 8.302, -7.875], [-1.962, 8.357, -7.803], [-7.86, 4.169, -7.855], [-7.82, 9.714, -7.818], [-3.913, 4.184, -7.81], [0.037, 4.142, -7.807], [-7.843, 5.538, -5.887], [-3.919, 5.56, -5.862], [0.011, 0.005, -5.87], [0.012, 5.548, -5.868], [-5.885, 6.942, -5.921], [-1.952, 6.937, -5.873], [-9.789, 6.937, -5.891], [-1.949, 1.396, -5.89], [-5.881, 8.317, -3.921], [-5.881, 2.772, -3.921], [1.96, 2.772, -3.921], [-1.96, 2.772, -3.921], [-7.841, 4.158, -3.921], [-3.921, 4.158, -3.921], [-7.841, 9.703, -3.921], [0.0, 4.158, -3.921], [-7.841, 5.545, -1.96], [-3.921, 5.545, -1.96], [0.0, 0.0, -1.96], [0.0, 5.545, -1.96], [-5.881, 6.931, -1.96], [-1.96, 6.931, -1.96], [-9.802, 6.931, -1.96], [-1.96, 1.386, -1.96], [-5.881, 8.317, 0.0], [-5.881, 2.772, 0.0], [1.96, 2.772, 0.0], [-1.96, 2.772, 0.0], [-7.841, 4.158, 0.0], [-3.921, 4.158, 0.0], [-7.841, 9.703, 0.0], [0.0, 4.158, 0.0], [-7.841, 5.545, 1.96], [-3.921, 5.545, 1.96], [0.0, 0.0, 1.96], [0.0, 5.545, 1.96], [-5.881, 6.931, 1.96], [-1.96, 6.931, 1.96], [-9.802, 6.931, 1.96], [-1.96, 1.386, 1.96], [-5.881, 8.317, 3.921], [-5.881, 2.772, 3.921], [1.96, 2.772, 3.921], [-1.96, 2.772, 3.921], [-7.841, 4.158, 3.921], [-3.921, 4.158, 3.921], [-7.841, 9.703, 3.921], [0.0, 4.158, 3.921], [-7.827, 5.554, 5.844], [-3.919, 5.507, 5.922], [-0.009, 0.012, 5.883], [-0.017, 5.531, 5.888], [-5.863, 6.921, 5.856], [-1.967, 6.921, 5.898], [-9.799, 6.934, 5.882], [-1.976, 1.384, 5.887], [-7.81, 4.149, 7.764], [-5.876, 8.369, 7.75], [-0.034, 4.138, 7.849], [1.95, 2.805, 7.822], [-7.845, 9.716, 7.84], [-3.934, 4.106, 7.916], [-1.973, 2.712, 7.89], [-1.967, 8.255, 7.898], [-7.812, 5.616, 9.622], [-5.875, 7.026, 9.683], [-9.786, 6.944, 9.744], [-3.995, 5.564, 9.84], [-0.02, 5.455, 9.857], [-7.777, 11.024, 9.862], [-1.951, 1.266, 9.827], [-1.975, 6.893, 9.923], [-7.807, 4.298, 11.611], [-0.013, 3.953, 11.761], [-5.838, 8.121, 11.836], [-1.968, 2.608, 11.825], [-10.108, 7.594, 12.038], [-7.437, 9.997, 12.085], [-2.128, 8.075, 12.058], [-4.633, 4.982, 12.144], [-6.619, 6.123, 13.153], [2.018, 4.115, 13.195], [-3.884, 2.924, 13.211], [-9.502, 5.705, 13.324], [-4.012, 7.161, 13.35], [-1.803, 1.163, 13.909], [-2.538, 5.112, 14.413], [-7.631, 3.998, 14.648], [-8.353, 7.875, 14.592], [0.303, 3.869, 15.655], [-5.549, 6.7, 15.792], [-10.631, 5.281, 15.866], [-4.755, 2.499, 15.808], [-3.842, 4.849, 16.835], [-4.914, 9.1, 17.004], [-9.774, 7.619, 16.906], [0.961, 6.261, 16.825], [-2.055, 3.049, 17.829], [-3.103, 7.294, 17.939], [-8.031, 5.932, 18.158], [2.71, 4.5, 17.865], [-0.32, 5.929, 19.315], [-5.122, 4.544, 19.247], [-6.168, 8.62, 19.354], [0.651, 1.79, 19.375], [-4.375, 6.892, 20.397], [-9.34, 5.505, 20.48], [1.47, 4.196, 20.363], [-3.373, 2.746, 20.296], [-2.604, 5.103, 21.411], [-7.581, 3.74, 21.512], [-8.578, 8.03, 21.58], [-1.634, 0.986, 21.374], [-4.66, 2.441, 22.897], [-5.644, 6.522, 22.842], [-10.636, 4.982, 22.826], [0.242, 3.898, 23.009], [-4.856, 8.879, 23.949], [-9.823, 7.524, 23.881], [1.105, 6.309, 23.941], [-3.796, 4.856, 23.914]]}}], "notes_on_the_results": {"notes": ["the chemical potentials given are in the middle of the range that the two crystals allow; the search could add or remove atoms at those, as if from a reservoir, and the interface energy includes what that gained; had the two crystals been their only source, with pure elements left over, the same cells would give about 0.7 J/m², or less if those elements reacted in turn", "at hole barriers under 0.13 eV the Fermi level is inside r²SCAN's own valence band, whose holes may hold the barrier up"]}, "run_times": ["structure search with the learned potential PET-MAD, 3 runs (74 to 158 atoms): 438 to 760 s each on 16 vCPUs (AMD EPYC).", "r²SCAN relaxation in our DFT code, 3 runs (74 to 158 atoms): 75 to 426 s each on 16 vCPUs (AMD EPYC).", "r²SCAN single point in our DFT code (74 atoms): 150 s on 16 vCPUs (AMD EPYC).", "r²SCAN single point in our DFT code, 2 runs (112 to 158 atoms): 274 to 387 s each on 16 vCPUs (Intel Xeon)."]}